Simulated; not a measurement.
{"property": "hyperfine couplings of a paramagnetic defect, as ESR and ENDOR would see them", "host": "wurtzite AlN", "formula": "AlN", "defect": "Li on a site of Al", "symbol": "Li_Al", "charge": 0, "spin_S": "1", "method": "Every coupling is calculated by DFT, and not measured, in the plane-wave PAW program VASP 6.6.1 (a patched build), with the tensors as in Szász, Hornos, Marsman and Gali (Phys. Rev. B 88, 075202). Each is under its method's name: the screened hybrid HSE06; DD-PBE0, an unscreened hybrid with a share of 1/ε∞ = 0.236 of exact exchange (with ε∞ from r²SCAN in our DFT code); the meta-GGA r²SCAN; or the GGA PBEsol. With less exact exchange a trapped carrier tends to spread further. The cell has 160 sites, on r²SCAN's lattice from our DFT code, with the Γ point alone, a cutoff of 435 eV and the PAW files Al_GW, Li_sv_GW and N. The starting structure and the spin came from an earlier search over sites, shapes and spins, in r²SCAN and HSE06 in our DFT code. HSE06 relaxed it at that spin, aiming at forces under 0.05 eV/Å. Each method was then made self-consistent at that one structure and spin, from HSE06's orbitals. To show the one k-point's error, which is probably smaller in the hybrids, PBEsol was also run on a 2×2×2 Monkhorst–Pack mesh. The contact term includes VASP's perturbative term for the core's polarisation at N, which VASP finds with a GGA's potential in every method. It leaves out the frozen core's polarisation at Al. No zero-field splitting is given, since this method can't give one for spins on heavier atoms or on separate anions. The calculation is scalar-relativistic, with no spin–orbit coupling, and so has no g shift and no orbital term. It has no vibrations either. Nuclear spins, moments and abundances are from EasySpin's table, after Stone (IAEA INDC(NDS)-0658 and 0650).", "lab_check": "For nuclei other than transition-metal guests' own, the method passed its check against 73 measured couplings of 45 centres: HSE06's median error in a coupling's size was 7%, with 65 within 30%. DD-PBE0's was 7%, r²SCAN's 10% and PBEsol's 19%. HSE06's median error in 16 measured quadrupole couplings' sizes was 8%, and 58 of 71 centres had the point group of their source's model. Signs weren't checked, and many of the measured values were read from abstracts or from others' tables. Another 8 measured centres have no finished calculation.", "known_error": "In tests in HSE06 on a few centres, the largest coupling of the atom with the most spin changed by up to 7% in a cell twice as large (5 centres, in SiC, AlN, Si₃N₄ and HfO₂), by up to 3% with a higher cutoff and finer grids (9 centres), and by under 1% when relaxed further (10). In the first two of those tests, weaker couplings changed by up to 11% and 6%. All of those were at the Γ point. For five more centres in smaller cells of InGaZnO₄, In₂O₃ and ZnO, three of them at a mean-value point, the higher cutoff and finer grids changed none by over 4%. In narrower gaps the spin reaches further, and the errors are larger: for Se⁺ in Si, in PBEsol, 512 sites on a mesh changed the nearest Si's coupling by about 20%, and a weaker one by over a factor of two. Each PAW file was tested on a few small radicals or free ions, against all-electron X2C in PySCF in the same functional, with the coupling's operator by our own code. Each isotope below has VASP's error in a for the worst test with s-like spin, and for the worst with pure p or d spin, whose a comes from polarisation alone, where there was such a test. Those errors are percentages of the all-electron HSE06 value, and a positive one lies on the side away from zero. With p or d spin, much of r²SCAN's and PBEsol's difference from HSE06 in a is this error in the core's treatment, so b and the atoms' spins compare the functionals more fairly. The field gradients weren't tested in that way. Quadrupole couplings of B, Zn, Ga, Ge and In may be somewhat off. Searching 61 defects again, with three times the random moves, found a lower state at 7 of their 183 stable charges (4%).", "definitions": "Couplings are for H = S·A·I, with the state's whole spin S, and include the sign of the isotope's magnetic moment. The isotropic part a is the contact term. The axial part b is half of the dipolar principal value of largest size, so an axial tensor has a + 2b along its axis and a − b across it. At g = 2, 28.0 MHz splits a line by 1 mT. Vzz is the electric field gradient's principal value of largest size, and η is |Vxx − Vyy|/|Vzz|. In the methods other than HSE06, b and Vzz are from the principal values whose axes lie nearest to HSE06's. An atom's spin is the net spin, in electrons, of all the space that is nearer to it than to any other atom, so a vacancy's is shared among its neighbours. The parts by angular momentum are those within its PAW sphere, which misses much of a diffuse orbital and can take in some of a neighbour's. Places are in Å from the defect's middle. They and the axes are in the Cartesian frame of the primitive cell below. A small v is a vacancy.", "notes": ["The quadrupole coupling of Al may be somewhat too small, through its PAW file.", "The quadrupole coupling of Li may be somewhat too large. "], "structure_in_HSE06": {"in_words": "One Li lies on a 4-fold site of Al, with 4 N at 1.90 to 2.29 Å.", "atoms_as_element_x_y_z_spin": ["Li 0.00 0.00 0.00 0.06", "N -0.12 1.84 -0.43 0.08", "N 1.54 -1.03 -0.43 0.08", "N -1.86 -1.08 -0.50 0.75", "N -0.11 -0.07 2.29 0.72"]}, "spin_on_all_atoms_by_element": {"HSE06": {"Al": 0.0, "Li": 0.06, "N": 1.94}, "DD-PBE0": {"Al": 0.0, "Li": 0.06, "N": 1.94}, "r²SCAN": {"Al": -0.01, "Li": 0.06, "N": 1.95}, "PBEsol": {"Al": 0.04, "Li": 0.06, "N": 1.91}, "PBEsol on the mesh": {"Al": 0.04, "Li": 0.06, "N": 1.9}}, "isotopes": {"⁷Li": {"I": "3/2", "γ/2π_MHz/T": 16.548, "Q_barn": -0.04, "natural_abundance_percent": 92.41, "tests_on_radicals": {"with s-like spin": {"all_electron_a_in_HSE06_MHz": 385, "VASP's_error_percent": {"HSE06": -5, "r²SCAN": -7, "PBEsol": -4}}}}, "¹⁴N": {"I": "1", "γ/2π_MHz/T": 3.078, "Q_barn": 0.02044, "natural_abundance_percent": 99.632, "tests_on_radicals": {"with s-like spin": {"all_electron_a_in_HSE06_MHz": 127, "VASP's_error_percent": {"HSE06": 2, "r²SCAN": 13, "PBEsol": 5}}, "with pure p spin": {"all_electron_a_in_HSE06_MHz": 26.2, "VASP's_error_percent": {"HSE06": 6, "r²SCAN": 67, "PBEsol": 22}}, "VASP's_error_in_b_in_HSE06_percent": 3}}, "²⁷Al": {"I": "5/2", "γ/2π_MHz/T": 11.103, "Q_barn": 0.1466, "natural_abundance_percent": 100.0, "tests_on_radicals": {"with s-like spin": {"all_electron_a_in_HSE06_MHz": 640, "VASP's_error_percent": {"HSE06": -1, "r²SCAN": -5, "PBEsol": 0}}, "with pure p spin": {"all_electron_a_in_HSE06_MHz": -118, "VASP's_error_percent": {"HSE06": 4, "r²SCAN": 11, "PBEsol": -4}}, "VASP's_error_in_b_in_HSE06_percent": 0}}}, "about_the_shells": "No symmetry was imposed on the runs. The approximate point group has those of the crystal's operations that keep the nearby atoms within 0.07 Å (0.2 Å in a flexible network, if its bonds match), and the main spins and their couplings within 15%, in HSE06 or on a mesh if one was run. Spins and tensors are averaged over it, since the supercell and its k-point often have less symmetry than the defect. Where they split like nuclei by more than that, the group found is too low. A shell is the nuclei of one element that lie about as far from the defect's middle and whose principal values match within about 5% of the largest, by symmetry or by chance. Its values are their mean, and its place, neighbours and axis are those of one of them. Only the defect's own atoms, those with the most spin and the most strongly coupled are given, and none that lies nearly as close to the defect's image in the next cell. The values are for one frozen structure, whose spin can be gathered on fewer atoms than ESR finds. A real centre that hops or tunnels between like distortions shows their average, and one on another of the host's sites may differ.", "approximate_point_group": "Cs", "shells": [{"nucleus": "⁷Li", "count": 1, "role": "the defect's own", "place_Å": "0.00 0.00 0.00", "from_the_nearest_atom_with_the_most_spin_Å": 2.2, "neighbours": "4 N at 1.90 to 2.29 Å", "spin_on_each_atom": {"HSE06": 0.061, "DD-PBE0": 0.061, "r²SCAN": 0.055, "PBEsol": 0.057, "PBEsol on the mesh": 0.058}, "spin_in_its_sphere_in_HSE06": {"s": -0.002, "p": 0.007}, "isotropic_a_MHz": {"HSE06": -8.42, "DD-PBE0": -8.51, "PBEsol": -5.35, "PBEsol on the mesh": -5.17}, "axial_b_MHz": {"HSE06": -1.48, "DD-PBE0": -1.46, "r²SCAN": -1.23, "PBEsol": -0.8, "PBEsol on the mesh": -0.81}, "principal_values_in_HSE06_MHz": [-11.4, -7.52, -6.36], "axis_of_b_in_HSE06": "-0.50 0.87 0.00", "quadrupole_coupling_eQVzz/h_MHz": {"HSE06": 0.43, "DD-PBE0": 0.43, "r²SCAN": 0.4, "PBEsol": 0.34, "PBEsol on the mesh": 0.34}, "η_in_HSE06": 0.38}, {"nucleus": "¹⁴N", "count": 2, "role": "the one with the most spin in HSE06", "place_Å": "-1.85 -1.08 -0.50", "neighbours": "3 Al at 1.89 to 1.91 Å and 1 Li at 2.20 Å", "spin_on_each_atom": {"HSE06": 0.736, "DD-PBE0": 0.732, "r²SCAN": 0.671, "PBEsol": 0.551, "PBEsol on the mesh": 0.558}, "spin_in_its_sphere_in_HSE06": {"s": 0.017, "p": 0.483}, "isotropic_a_MHz": {"HSE06": 10.2, "DD-PBE0": 9.92, "r²SCAN": 19.7, "PBEsol": 6.49, "PBEsol on the mesh": 6.61}, "core's_part_of_a_in_HSE06_MHz": -17.0, "axial_b_MHz": {"HSE06": 17.1, "DD-PBE0": 17.0, "r²SCAN": 15.9, "PBEsol": 12.5, "PBEsol on the mesh": 12.7}, "principal_values_in_HSE06_MHz": [44.5, -7.06, -6.68], "axis_of_b_in_HSE06": "0.82 0.47 0.32", "quadrupole_coupling_eQVzz/h_MHz": {"HSE06": 5.43, "DD-PBE0": 5.42, "r²SCAN": 4.89, "PBEsol": 3.8, "PBEsol on the mesh": 3.89}, "η_in_HSE06": 0.03}, {"nucleus": "²⁷Al", "count": 2, "place_Å": "-1.64 -2.82 0.19", "from_the_nearest_atom_with_the_most_spin_Å": 1.89, "neighbours": "4 N at 1.87 to 1.89 Å", "spin_on_each_atom": {"HSE06": -0.002, "DD-PBE0": -0.002, "r²SCAN": -0.003, "PBEsol": 0.0, "PBEsol on the mesh": 0.001}, "spin_in_its_sphere_in_HSE06": {"s": -0.003, "p": -0.005, "d": 0.004}, "isotropic_a_MHz": {"HSE06": -13.9, "DD-PBE0": -13.8, "r²SCAN": -13.5, "PBEsol": -10.7, "PBEsol on the mesh": -10.2}, "axial_b_MHz": {"HSE06": 0.61, "DD-PBE0": 0.62, "r²SCAN": 0.46, "PBEsol": 0.43, "PBEsol on the mesh": 0.41}, "principal_values_in_HSE06_MHz": [-14.7, -14.3, -12.6], "axis_of_b_in_HSE06": "-0.16 0.93 -0.32", "quadrupole_coupling_eQVzz/h_MHz": {"HSE06": -3.75, "DD-PBE0": -3.75, "r²SCAN": -3.47, "PBEsol": -3.31, "PBEsol on the mesh": -3.28}, "η_in_HSE06": 0.96}, {"nucleus": "²⁷Al", "count": 1, "place_Å": "-1.71 -0.99 2.68", "from_the_nearest_atom_with_the_most_spin_Å": 1.89, "neighbours": "4 N at 1.87 to 1.89 Å", "spin_on_each_atom": {"HSE06": -0.001, "DD-PBE0": -0.001, "r²SCAN": -0.003, "PBEsol": 0.001, "PBEsol on the mesh": 0.001}, "spin_in_its_sphere_in_HSE06": {"s": -0.003, "p": -0.005, "d": 0.004}, "isotropic_a_MHz": {"HSE06": -13.2, "DD-PBE0": -13.1, "r²SCAN": -12.2, "PBEsol": -8.89, "PBEsol on the mesh": -9.0}, "axial_b_MHz": {"HSE06": 0.54, "DD-PBE0": 0.54, "r²SCAN": 0.41, "PBEsol": 0.46, "PBEsol on the mesh": 0.47}, "principal_values_in_HSE06_MHz": [-13.9, -13.6, -12.1], "axis_of_b_in_HSE06": "0.86 0.50 -0.10", "quadrupole_coupling_eQVzz/h_MHz": {"HSE06": 3.96, "DD-PBE0": 3.96, "r²SCAN": 3.64, "PBEsol": 3.56, "PBEsol on the mesh": 3.55}, "η_in_HSE06": 0.21}, {"nucleus": "²⁷Al", "count": 2, "place_Å": "1.50 -0.99 2.65", "from_the_nearest_atom_with_the_most_spin_Å": 1.89, "neighbours": "4 N at 1.87 to 1.91 Å", "spin_on_each_atom": {"HSE06": -0.003, "DD-PBE0": -0.003, "r²SCAN": -0.004, "PBEsol": 0.0, "PBEsol on the mesh": -0.001}, "spin_in_its_sphere_in_HSE06": {"s": -0.003, "p": -0.005, "d": 0.003}, "isotropic_a_MHz": {"HSE06": -13.1, "DD-PBE0": -13.0, "r²SCAN": -12.4, "PBEsol": -9.59, "PBEsol on the mesh": -9.57}, "axial_b_MHz": {"HSE06": 0.53, "DD-PBE0": 0.53, "r²SCAN": 0.4, "PBEsol": 0.41, "PBEsol on the mesh": 0.42}, "principal_values_in_HSE06_MHz": [-13.8, -13.5, -12.1], "axis_of_b_in_HSE06": "0.88 -0.46 0.14", "quadrupole_coupling_eQVzz/h_MHz": {"HSE06": 5.22, "DD-PBE0": 5.22, "r²SCAN": 4.93, "PBEsol": 4.84, "PBEsol on the mesh": 4.83}, "η_in_HSE06": 0.44}, {"nucleus": "²⁷Al", "count": 1, "place_Å": "-1.66 -0.96 -2.40", "from_the_nearest_atom_with_the_most_spin_Å": 1.91, "neighbours": "4 N at 1.87 to 1.91 Å", "spin_on_each_atom": {"HSE06": 0.0, "DD-PBE0": 0.0, "r²SCAN": -0.001, "PBEsol": 0.003, "PBEsol on the mesh": 0.003}, "spin_in_its_sphere_in_HSE06": {"s": -0.003, "p": -0.004, "d": 0.004}, "isotropic_a_MHz": {"HSE06": -11.7, "DD-PBE0": -11.7, "r²SCAN": -11.4, "PBEsol": -8.91, "PBEsol on the mesh": -8.82}, "axial_b_MHz": {"HSE06": 0.66, "DD-PBE0": 0.66, "r²SCAN": 0.56, "PBEsol": 0.58, "PBEsol on the mesh": 0.59}, "principal_values_in_HSE06_MHz": [-12.5, -12.3, -10.4], "axis_of_b_in_HSE06": "-0.25 -0.14 0.96", "quadrupole_coupling_eQVzz/h_MHz": {"HSE06": 6.19, "DD-PBE0": 6.17, "r²SCAN": 5.57, "PBEsol": 4.97, "PBEsol on the mesh": 4.98}, "η_in_HSE06": 0.36}, {"nucleus": "¹⁴N", "count": 2, "place_Å": "1.54 -1.03 -0.43", "from_the_nearest_atom_with_the_most_spin_Å": 3.32, "neighbours": "3 Al at 1.83 to 1.86 Å and 1 Li at 1.90 Å", "spin_on_each_atom": {"HSE06": 0.084, "DD-PBE0": 0.086, "r²SCAN": 0.119, "PBEsol": 0.152, "PBEsol on the mesh": 0.15}, "spin_in_its_sphere_in_HSE06": {"s": 0.003, "p": 0.061}, "isotropic_a_MHz": {"HSE06": 2.73, "DD-PBE0": 2.68, "r²SCAN": 4.36, "PBEsol": 2.44, "PBEsol on the mesh": 2.52}, "core's_part_of_a_in_HSE06_MHz": -2.17, "axial_b_MHz": {"HSE06": 1.93, "DD-PBE0": 1.97, "r²SCAN": 2.69, "PBEsol": 3.24, "PBEsol on the mesh": 3.22}, "principal_values_in_HSE06_MHz": [6.59, 1.16, 0.43], "axis_of_b_in_HSE06": "0.84 -0.17 -0.51", "quadrupole_coupling_eQVzz/h_MHz": {"HSE06": -0.56, "DD-PBE0": -0.56, "r²SCAN": -0.58, "PBEsol": -0.64, "PBEsol on the mesh": -0.62}, "η_in_HSE06": 0.58}, {"nucleus": "¹⁴N", "count": 5, "place_Å": "-1.66 -0.96 4.57", "from_the_nearest_atom_with_the_most_spin_Å": 2.9, "neighbours": "4 Al at 1.89 Å", "spin_on_each_atom": {"HSE06": 0.044, "DD-PBE0": 0.044, "r²SCAN": 0.048, "PBEsol": 0.053, "PBEsol on the mesh": 0.051}, "spin_in_its_sphere_in_HSE06": {"s": 0.002, "p": 0.033}, "isotropic_a_MHz": {"HSE06": 1.54, "DD-PBE0": 1.51, "r²SCAN": 1.96, "PBEsol": 0.98, "PBEsol on the mesh": 1.02}, "core's_part_of_a_in_HSE06_MHz": -1.2, "axial_b_MHz": {"HSE06": 1.29, "DD-PBE0": 1.3, "r²SCAN": 1.39, "PBEsol": 1.42, "PBEsol on the mesh": 1.35}, "principal_values_in_HSE06_MHz": [4.13, 0.25, 0.23], "axis_of_b_in_HSE06": "-0.50 -0.29 0.81", "quadrupole_coupling_eQVzz/h_MHz": {"HSE06": 0.22, "DD-PBE0": 0.22, "r²SCAN": 0.22, "PBEsol": 0.25, "PBEsol on the mesh": 0.21}, "η_in_HSE06": 0.35}], "agreement_between_methods": {"about": "Each is against HSE06. The overlap is 1 − Σ|s − s′|/Σ(|s| + |s′|) over all atoms, and is 1 where their spins are the same. The counts and the mean are over the shells above that have a principal value of 5 MHz or more in HSE06, and the mean is of the changes' sizes, in the principal value whose axis lies nearest to that of HSE06's largest. DD-PBE0 has nearly HSE06's share of exact exchange in this host, so their agreement is little test.", "DD-PBE0": {"overlap_of_the_atoms'_spins": 1.0, "shells_with_the_same_sign_of_a": "7 of 7", "same_strongest_shell": true, "mean_change_in_the_largest_principal_value_percent": 1}, "r²SCAN": {"overlap_of_the_atoms'_spins": 0.93, "shells_with_the_same_sign_of_a": "6 of 6", "same_strongest_shell": true, "mean_change_in_the_largest_principal_value_percent": 14}, "PBEsol": {"overlap_of_the_atoms'_spins": 0.82, "shells_with_the_same_sign_of_a": "7 of 7", "same_strongest_shell": true, "mean_change_in_the_largest_principal_value_percent": 30}}, "host_crystal": {"space_group": "P6_3mc", "primitive_cell_Å": ["3.1071 0.0000 0.0000", "-1.5536 2.6908 0.0000", "0.0000 0.0000 4.9789"], "supercell_matrix": [[-4, 0, 0], [1, -2, 2], [2, 5, 0]], "nearest_image_Å": 12.4}, "run_times": ["a rough start in PBEsol or PBEsol+U, an HSE06 relaxation, and the couplings in HSE06 and then in the three other methods, and in PBEsol on a mesh, in VASP (160 atoms): 3,548 s on 16 vCPUs (AMD EPYC)."]}